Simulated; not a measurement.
{"formula": "UTeI", "space_group": "Pmmn", "property": "orbital make-up of the electronic states", "method": {"name": "r²SCAN+rVV10, with Löwdin's projections of the states", "program": "our DFT code", "known_error": "In our tests on 61 crystals, our DFT code and VASP agreed within 0.05 eV on a centre and 1 point on a share nine times in ten, but another choice of orbitals often changes a share by 10 to 60% of itself, and typically moves a centre by 0.1 eV, or by 0.3 for an early metal's d and 0.7 for a metal's p."}, "notes": ["Our DFT code projects the states on free atoms' orbitals, made orthogonal by Löwdin's method, and our own script averages over energy, so counts and shares are approximate.", "A shell's centre is the mean energy of the middle 80% of its filled states, over all its element's atoms, and its marks are the means around their 10% and 90% points. Its count includes its share of the bonds, so a formally empty shell has one too.", "Energies are from the valence-band top, and states are counted down to −12 eV, or −17 for U 6d, Te 5s, Te 5p and I 5p. A shell may have gaps between its marks, so its centre is a mean and needn't be a level. Weight in a distant band can pull a mark far out, and the centre too.", "In reality the 5f states of U are much changed by spin–orbit coupling and by correlation, which are left out, so their figures are only a rough guide.", "The shares of the highest filled and the lowest empty state are means over any states that are degenerate with them. Those within 0.3 eV can differ, since a flatter band nearby can outweigh that state.", "The rest of the states lies in shells that aren't named, such as most elements' outer s, or in no orbital, as between the atoms. Most metals' empty p shells aren't projected on, so their neighbours' counts and shares take in part of that weight.", "The d shell of U is wide enough to take in part of the neighbours' states, so its weight in the filled states can be too high.", "These states are calculated without spin–orbit coupling, which would split I 5p and Te 5p.", "The remaining notes are on the crystal's structure and ground state.", "A partly filled 5f shell has several states in r²SCAN, and a calculation can end in one that is up to 0.1 eV per atom above the lowest, with another gap and another ranking of the magnetic orders.", "The ground state's moments on uranium are the spins alone, without the orbital moments that spin–orbit coupling brings. The real moments on uranium, and their order, may be quite different, or they may vanish.", "r²SCAN puts the filled 5f levels of uranium too high and the empty ones too low, so the real gap may be much wider than r²SCAN's.", "With spin–orbit coupling a gap in r²SCAN+rVV10 is usually too narrow, so it needn't be nearer the real one than the gap without.", "r²SCAN+rVV10 can choose the wrong magnetic order, or give one to a crystal that really has none."], "caution": "The crystal's structure or ground state is in some doubt; see the notes after the results.", "values": {"filled_shells": {"U 6d": {"electrons_per_atom": 2.0, "centre_eV": null, "lower_mark_eV": null, "upper_mark_eV": -2.1}, "U 5f": {"electrons_per_atom": 3.2, "centre_eV": -0.27, "lower_mark_eV": -1.6, "upper_mark_eV": -0.1}, "Te 5s": {"electrons_per_atom": 1.6, "centre_eV": -11.22, "lower_mark_eV": -11.5, "upper_mark_eV": -10.7}, "Te 5p": {"electrons_per_atom": 4.4, "centre_eV": -2.81, "lower_mark_eV": -4.1, "upper_mark_eV": -2.0}, "I 5p": {"electrons_per_atom": 5.2, "centre_eV": -3.38, "lower_mark_eV": -4.3, "upper_mark_eV": -2.3}}, "shares_within_0.3_eV_of_the_valence_band_top_percent": {"U 5f": 94, "U 6d": 2, "Te 5p": 2, "I 5p": 1}, "shares_within_0.3_eV_of_the_conduction_band_bottom_percent": {"U 6d": 65, "U 5f": 20, "Te 5p": 5, "I 5p": 5, "the rest": 5}, "shares_of_the_highest_filled_state_percent": {"U 5f": 93, "Te 5p": 4, "I 5p": 2, "U 6d": 1}, "shares_of_the_lowest_empty_state_percent": {"U 6d": 79, "Te 5p": 6, "I 5p": 3, "U 5f": 3, "the rest": 9}}, "structure": {"origin_choice": 2, "cell": {"a": 4.517, "b": 6.27, "c": 8.722}, "sites": [["U", "2a", 0.25, 0.25, 0.1427], ["Te", "2b", 0.25, 0.75, 0.1144], ["I", "2b", 0.25, 0.75, 0.6076]], "relaxed_in": "r²SCAN+rVV10", "starting_structure": "a calculated one from the Alexandria database"}, "ground_state": {"method": "r²SCAN+rVV10", "program": "our DFT code", "energy_above_hull_meV_per_atom": 77, "magnetic_order": "antiferromagnetic"}, "notes_on_the_results": {"notes": ["Part of U 6d lies far down, among the s bands, which pull its lower mark down to −11.4 eV, and can pull its centre too, which comes out at −4.06 eV, so neither is given as a value.", "The remaining notes are on the crystal's structure and ground state.", "In its magnetic order, a distortion shifts atoms by up to 0.02 Å, which is averaged out in the structure that is given."]}, "run_times": {"this_property": ["Our DFT code, r²SCAN+rVV10 single point with density of states (12 atoms, 84 k-points, 420-point k-mesh for the density of states, spin-polarised): 12 min on 16 vCPUs (Intel Xeon)."]}}